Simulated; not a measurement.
{"formula": "KF", "space_group": "Pm-3m", "property": "refractive index and optical absorption", "method": {"name": "r²SCAN by independent particles, moved to HSE06's gap, without excitons, local fields, phonons or spin–orbit coupling", "program": "dft", "known_error": "In our tests on 54 crystals with direct gaps over 1.2 eV, it missed the refractive index measured below the gap by 3% on average, while Abbe numbers were about a quarter too high, and absorption near the edge was often only half the measured."}, "notes": ["The onsets rest on HSE06's gap, which is too narrow in such halides, and leave out excitons, which lower a real edge and so take back part of that error. In our tests on five, that gap lay from 1.5 eV under the measured edge of absorption to 0.3 above it.", "The remaining notes are on the crystal's structure and ground state.", "A real form can lie above another if it is made at high pressure or temperature. DFT can also misrank two forms, as r²SCAN puts rutile above anatase, and hcp Co above bcc.", "The gap of a halide in r²SCAN is typically 25 to 35% too narrow, by our tests."], "values": {"refractive_index_at_long_wavelengths": 1.45, "electronic_permittivity": 2.1, "refractive_index_at_589_nm": 1.46, "abbe_number": 110, "onset_of_direct_absorption_at_1_per_μm_eV": 8.95, "onset_above_band_gap_eV": 0.04, "onset_of_direct_absorption_at_10_per_μm_eV": 9.77, "direct_absorption_at_589_nm_per_μm": 0, "efficiency_of_an_ideal_solar_cell_0.5_μm_thick_by_direct_absorption_percent": 0.0}, "measured": ["Measured on KF (Fm-3m): electronic permittivity 1.85 (square of refractive index).", "Measured on KF (Fm-3m): electronic permittivity 1.85.", "Measured on KF (cubic, Fm-3m): refractive index 1.38 (single crystal, at 300 nm, 298 K).", "Measured on KF (carobbiite, Fm-3m): refractive index 1.362 (at 589 nm).", "Measured on KF (NaCl type, Fm-3m): refractive index 1.361 (at 589 nm, 291 K)."], "structure": {"cell": {"a": 3.179}, "sites": [["K", "1a", 0, 0, 0], ["F", "1b", 0.5, 0.5, 0.5]], "relaxed_in": "r²SCAN", "starting_structure": "a calculated one from the Materials Project"}, "ground_state": {"method": "r²SCAN", "program": "dft", "energy_above_hull_meV_per_atom": 57, "magnetic_order": "none"}, "notes_on_the_results": {"notes": ["Every transition is moved up by 1.19 eV, which makes the least direct gap 8.94 eV, as in HSE06. The band gap in HSE06 is 8.91 eV, and without phonons nothing is absorbed between the two.", "The transition across r²SCAN's least direct gap, at Γ, is allowed: its Kane energy 2|p|²/m is 6.32 eV, as a mean over polarisations. That is summed over the 3 transitions within about 0.03 eV of the lowest.", "Up to 16 eV, the mean ε₂, smoothed by 0.1 eV, has peaks of 2.9 at 12.0 eV and 1.9 at 14.9 eV.", "The remaining notes are on the crystal's structure and ground state.", "The crystal lies 57 meV per atom above another structure of this formula, a measured one (COD 9008652) in space group Fm-3m."]}, "run_times": {"this_property": ["HSE06 single point (2 atoms, 256 k-points): 5 s on 16 vCPUs (AMD EPYC).", "r²SCAN single point with independent-particle optics (2 atoms, 500 k-points, 17 bands, k·p interpolation between the k-points): 10 s on 4 vCPUs (AMD EPYC).", "r²SCAN single point with independent-particle optics (2 atoms, 500 k-points, 1 k-point for the optics, 7 empty bands): 2 s on 4 vCPUs (AMD EPYC).", "Together these used 2.1 vCPU-minutes."]}}